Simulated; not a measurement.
{"formula": "ScRhBi", "space_group": "F-43m", "property": "Bader charges", "method": {"name": "r²SCAN, with Bader's analysis of the density", "program": "our DFT code", "known_error": "In our tests on over 100 crystals, our DFT code's and VASP's mean charges of an element differed by 0.01 e in the median, and by about 0.3 e at most, in perchlorates, where our DFT code's match a calculation with all the electrons."}, "notes": ["A Bader charge is not an oxidation state: in a salt it's usually smaller, and in an alloy it also counts how the atoms share the space.", "Our own script averages the atoms' charges, and gives any maximum of the density on a bond between two like atoms of a non-metal or metalloid to those atoms.", "Electrons between the atoms, as in an electride, count as an atom's unless the density has a maximum there.", "The values leave out spin–orbit coupling."], "structure": {"cell": {"a": 6.41}, "sites": [["Sc", "4a", 0, 0, 0], ["Rh", "4c", 0.25, 0.25, 0.25], ["Bi", "4b", 0.5, 0.5, 0.5]], "relaxed_in": "r²SCAN", "starting_structure": "a calculated one, made by putting other elements into a structure from the Materials Project or the Crystallography Open Database and relaxing it with the learned potential PET-OMat"}, "values": {"mean_charges_e": {"Sc": 1.59, "Rh": -1.29, "Bi": -0.3}, "mean_basin_volumes_Å3": {"Sc": 11.9, "Rh": 24.3, "Bi": 29.6}}, "ground_state": {"method": "r²SCAN", "program": "our DFT code", "energy_above_hull_meV_per_atom": 0, "magnetic_order": "none"}, "run_times": {"this_property": ["Our DFT code, r²SCAN single point with Bader charges (3 atoms, 15×15×15 k-mesh): 8 s on 4 vCPUs (AMD EPYC)."]}}